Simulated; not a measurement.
{"formula": "YbMo2Al4", "space_group": "I4/mmm", "property": "optical response and colour of a metal", "method": {"name": "r²SCAN", "program": "dft", "known_error": "In our tests on 21 metals, its reflectance near 633 nm missed the measured one by 4 percentage points in the median, but by 19 to 28 in copper, TiN and AuAl₂, and in an earlier test by 38 in VN."}, "notes": ["The spectrum is that of independent particles, without local fields or spin–orbit coupling. The free electrons' damping isn't calculated, but taken as 0.1 eV. The transitions between bands are smeared by 0.1 eV, and their lifetimes, which would smooth peaks and dips, are left out.", "A reflectance is a flat surface's at normal incidence, and the colour is that of its mirror reflection in daylight. They and ε are means over polarisations. The film is free-standing and has that mean ε, and the sunlight is AM1.5G. The sphere is far smaller than the wavelength, and a value for a range is a mean over photon energy.", "These are the figures of the magnetic order that is given, and can change much with that order. The plasma energy and colour can be far off if the moments are false. Correlation, which makes the electrons of a narrow f band heavier, is left out, so the real plasma energies are probably lower. r²SCAN misplaces the f levels of Yb, so the transitions from or to them are unreliable.", "The lowest plasmon is taken as the first energy at which ε₁ rises through zero with an ε₂ under 2, or under 5 if that zero is sharp. The strongest peak of energy loss can lie far higher. Over 8 eV ε₁ often grazes zero, so the plasmon can be many eV wide, and another zero could have counted. Its energy hasn't been tested against measurement.", "The remaining notes are on the crystal's structure and ground state.", "r²SCAN binds trivalent Yb too weakly, by about 0.6 eV for each Yb atom beyond its usual error, and divalent YbCl₂ by 0.4, in our tests against measurement. It also puts Yb's filled 4f levels too high, which narrows the gap of a compound of divalent Yb or closes it."], "caution": "The crystal's structure or ground state is in some doubt; see the notes after the results.", "values": {"unscreened_plasma_energy_of_free_electrons_eV": 3.08, "least_unscreened_plasma_energy_over_polarisations_eV": 2.92, "polarisation_of_plasmon_and_onset": "none, as they are those of the mean ε", "lowest_plasmon_eV": 17.54, "interband_onset_eV": null, "reflectance_percent": {"450 nm": 44, "550 nm": 50, "633 nm": 49, "650 nm": 49}, "permittivity_at_633_nm": {"ε1": 3.3, "ε2": 18}, "interband_ε2": {"0.5 eV": 49, "0.75 eV": 45, "1 eV": 30, "1.25 eV": 22, "1.5 eV": 23, "2 eV": 18, "3 eV": 13, "5 eV": 14}, "colour_CIELAB": {"L*": 75, "a*": -2, "b*": 5, "C*": 6}, "sunlight_absorbed_by_an_opaque_piece_percent": 47, "daylight_through_a_10_nm_film_percent": 27, "width_of_hyperbolic_range_eV": 0.0, "absorption_of_a_small_sphere_in_water_um2_per_um3": {"400 to 700 nm": 15, "700 to 1350 nm": 6.0}, "mean_interband_ε2_from_800_to_2500_nm": 33}, "structure": {"cell": {"a": 6.71, "c": 5.309}, "sites": [["Yb", "2a", 0, 0, 0], ["Mo", "4d", 0, 0.5, 0.25], ["Al", "8h", 0.3051, 0.3051, 0]], "relaxed_in": "r²SCAN", "starting_structure": "a calculated one from the Materials Project"}, "ground_state": {"method": "r²SCAN", "program": "dft", "energy_above_hull_meV_per_atom": 25, "magnetic_order": "antiferromagnetic", "kind_of_order_is_decided_in_this_method": false}, "notes_on_the_results": {"notes": ["The free electrons' plasma energy is 3.08 eV (3.1 across c and 2.9 along c). The mean ε₁ first rises through zero at 1.21 eV, but with an ε₂ of 23 that is too damped to count as a plasmon. The lowest zero that is sharp, or has little loss, is the plasmon at 17.54 eV.", "Up to 8 eV, the mean ε₂ of the transitions between bands has a local peak of 14 at 5.0 eV. It is already over 1 at 0.3 eV, the lowest energy that is looked at, so no onset is given. A clear window, in which it stays under 1 just above the plasmon, is looked for only where the plasmon lies under 5 eV.", "At 633 nm, depending on the polarisation, it reflects 52% across c and 43% along c, a contrast of 9 points.", "The absorption of a small sphere of it in water has no strong, clear peak between 0.5 and 5 eV, but rises to 37 μm² per μm³ by 5 eV. The sphere's plasmon needs ε₁ near −3.5 and a small ε₂.", "From 3.68 eV to 4.42 eV, ε₁ is negative for one polarisation and positive for another, and that is the widest of several such stretches. But to count as hyperbolic it has to be larger in size than ε₂ in both, and no such range is 0.05 eV wide. Within that stretch it comes nearest at 4.24 eV, where ε is 2.3 + 9.3i across c and −2.5 + 12i along c.", "The remaining notes are on the crystal's structure and ground state.", "The magnetic order is undecided, since the lowest states are too close to rank with confidence. DFT often gives a metal weak moments that the real one lacks, so this one's may not be real."]}, "run_times": {"this_property": ["r²SCAN single point with independent-particle optics (14 atoms, 360 k-points, 101 empty bands, spin-polarised): 21 min on 16 vCPUs (AMD EPYC)."]}}